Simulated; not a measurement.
{"formula": "Cu2ZnGeSe4", "space_group": "I-42m", "property": "core-level binding energy in X-ray photoemission", "of": {"line": "Zn 2p3/2"}, "method": {"name": "HSE06 without the valence electrons' spin–orbit coupling, with a core electron taken out of one atom in a supercell of 64 atoms, and the valence electrons relaxed (ΔSCF)", "program": "dft", "known_error": "In our tests without moments, this calculation in HSE06 put 15 measured lines of elements past Ti too low by 0.4 to 2.8 eV, so only differences between one element's crystals should be set against measurements."}, "notes": ["Counted from the valence band's top, an energy tells as much of that top as of the atom's charge, and a spectrum that is counted from the Fermi level would lie higher.", "The energies are the calculation's own, with no measured line to set their scale. In the supercell, the DFT code's search for a lower state of the electrons was off. Satellites, vibrations and surfaces are left out.", "The remaining notes are on the crystal's structure and ground state.", "Another structure of this formula, one from our own calculations in space group I-4, lies 5 meV per atom below the crystal.", "r²SCAN puts Cu's and Ag's filled d levels too high, so such a compound's gap is typically 0.6 to 1.1 eV too narrow, and can close."], "caution": "Some of these results are doubtful; see the notes after them.", "values": {"binding_energy_from_the_valence_band_top_eV": null, "counted_from": "the valence band's top"}, "structure": {"cell": {"a": 5.58, "c": 11.187}, "sites": [["Cu", "4d", 0, 0.5, 0.25], ["Zn", "2a", 0, 0, 0], ["Ge", "2b", 0, 0, 0.5], ["Se", "8i", 0.2451, 0.2451, 0.3709]], "relaxed_in": "r²SCAN", "starting_structure": "a calculated one from the Materials Project"}, "ground_state": {"method": "r²SCAN", "program": "dft", "energy_above_hull_meV_per_atom": 8, "magnetic_order": "none"}, "notes_on_the_results": {"notes": ["The hole leaves the supercell charged, and the permittivity with which that is corrected for couldn't be calculated. So the energies are too low, by up to about 1.5 eV in a supercell of the usual size, and aren't counted as this crystal's values. The range over the sites needs no such correction.", "These are the figures that aren't counted. Zn 1018.89 eV. The same calculation in plain r²SCAN gives 1024.65 eV. Part of that difference is the core's own, and alike in all of the element's crystals."]}, "run_times": {"this_property": ["HSE06 single point (8 atoms, 72 k-points): 28 s on 16 vCPUs (AMD EPYC).", "HSE06 ΔSCF core-level binding energy from a ground state and a spin-polarised core-hole run (64 atoms, 9 k-points): 82 min on 32 vCPUs (AMD EPYC).", "r²SCAN single point (8 atoms, 72 k-points): 10 s on 4 vCPUs (AMD EPYC).", "r²SCAN ΔSCF core-level binding energy from a ground state and a spin-polarised core-hole run (64 atoms, 9 k-points): 3.2 min on 16 vCPUs (AMD EPYC).", "Together these used 45 vCPU-hours."]}}